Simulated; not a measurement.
{"fragment": "Ir(Me-amd)", "formula": "IrC4H9N2", "abbreviations": {"Me-amd": "N,N'-dimethylacetamidinate, C4H9N2"}, "face": "IrAl(110)", "about": "Part of a network of reactions for the thermal atomic layer deposition of IrAl on itself. The slab was cut from the crystal at rev-vdW-DF2's lattice (a = 3.006 Å), and is 6.5 Å thick, with its lowest 50% of atoms held and Al and Ir outermost. In rev-vdW-DF2 it had the lowest surface energy, by only 1 to 3%, of 8 endings of 5 low-index faces that aren't polar, each in its smallest cell, at chemical potentials midway between those of the film's equilibria with its two neighbouring solids. In rev-vdW-DF2's tests of this slab with Cl, CO and an adatom, a finer k-mesh than the energies' moved an energy of adsorption by up to 0.04 eV (2.2%), a wider cell (where the site was the same) by 0.02 eV (1.0%), and more held layers by 0.08 eV (4.1%), where the percentages are of those energies' mean size.", "method": "Plane-wave PAW DFT. rev-vdW-DF2 made the structures and vibrations, from starts that learned potentials proposed, and r²SCAN+rVV10, optB88-vdW and RPBE are single points on those structures. optB88-vdW is close kin to rev-vdW-DF2, so their agreement shows little, and RPBE has no dispersion, so it binds large fragments too weakly. A star marks what is adsorbed. Each fragment is alone in its cell on a clean face, where a film that grows is crowded and rough. Energies are electronic, with no zero-point energy unless they say so. The slab is Al32Ir32, with its lowest 32 atoms held, in a cell of 1.02 nm² by 25 Å, with a dipole correction. Its k-mesh is 2×2 shifted for structures and 3×3 for energies, which are extrapolated from a Gaussian smearing of 0.2 eV. Each energy had a search for lower electronic states. rev-vdW-DF2's also tested for a magnet, and the other methods have spin only where it found one. Free molecules and solids were relaxed in rev-vdW-DF2 too, in cells and meshes of their own, and each method has one cutoff for them and the slab. Atoms count as bonded within 1.22 times the sum of their covalent radii plus 0.1 Å, and hollows of different stacking aren't told apart. Wavenumbers are with the slab held still, so by the reduced mass the stretch of a bond to one of its atoms is too low, by up to about half where that atom is much the lighter.", "search": "The learned potential PET-MAD relaxed 112 starts, which were made by docking it at random sites. It then tried 96 changes to the lowest. Another learned potential relaxed 144 more starts. DFT relaxed 5 of the proposed structures.", "known_errors": ["Against 9 binding energies of H, O and small molecules on Ru, Rh and Ir, derived from measurements, the mean absolute error was 0.33 eV (29% of the mean size) in rev-vdW-DF2, 0.49 (43%) in r²SCAN+rVV10, 0.33 (29%) in optB88-vdW and 0.29 (25%) in RPBE. In rev-vdW-DF2, all of them were too strong. RPBE's error is mostly that of NH₃ and two alkanes, which it binds too weakly or not at all. In rev-vdW-DF2, 7 differences between them of over 0.2 eV (0.61 on average) were 25% off, and 100% had the right sign. So rev-vdW-DF2 missed our pass mark (0.2 eV and 25%, with differences under 50% off and 85% right in sign). Trends between faces are barely tested. No measured case had a halogen, a precursor or a large ligand, or was on Mo or a compound.", "In all 26 whole reactions that were checked against tabulated enthalpies (of metal halides, carbonyls and RuO₄), all four methods put the way from the gaseous precursor to the film too far uphill, by a mean 1.6 to 1.9 eV a molecule (47% to 57% of the mean size). Their spread doesn't show this error, and how it's shared among the steps is unknown.", "A random 75 early fragments were searched again, about three times as hard and from another seed. In rev-vdW-DF2 that found a state over 0.1 eV lower (3% of a mean formation energy) in 6 of them, by at most 0.8 eV. The larger ones among them had had about 50 to 65 starts on PET-MAD, where later ones have 112."], "formation_energy_eV": {"reaction": "Ir(solid) + 4 CH4(g) + 2 NH3(g) → Ir(Me-amd)* + 6.5 H2(g)", "rev-vdW-DF2": 4.61, "r²SCAN+rVV10": 5.15, "optB88-vdW": 4.38, "RPBE": 6.02, "range": "1.64 eV, 33% of their mean size (0.77 eV without RPBE)", "signs": "agree"}, "in_rev-vdW-DF2": {"bonded": "Ir to 2 Al and 2 Ir", "bonds_to_the_slab_Å": {"Ir1–Al(s)": [2.36, 2.37], "Ir1–Ir(s)": [2.69, 2.69]}, "own_bonds_Å": {"Ir1–N6": 2.08, "C2–N6": 1.44, "N6–C7": 1.34, "C7–C8": 1.5, "Ir1–N12": 2.08, "C7–N12": 1.34, "N12–C13": 1.44}, "bader_charge_e": -0.83, "bader_charges_e": {"Ir1": -0.59, "C2": 0.37, "N6": -1.09, "C7": 1.02, "C8": 0.02, "N12": -1.09, "C13": 0.37}, "work_function_eV": {"clean": 5.22, "with_it": 3.81}, "d_band_centre_of_the_bonded_atoms_when_clean_eV": -1.69, "largest_move_of_a_slab_atom_Å": 0.26, "wavenumbers_cm-1": "10 33 39 55 92 95 117 126 130 135 194 204 227 231 336 375 530 550 569 782 905 1005 1047 1076 1087 1112 1134 1206 1347 1371 1389 1411 1412 1416 1430 1438 1443 1492 1514 2887 2889 2950 2952 2955 2992 2992 3019 3049", "poses_and_their_eV_above_it_on_the_structures_mesh": [["Ir to 2 Al and 2 Ir", 0.0], ["Ir to 2 Al and 2 Ir; N to 1 Ir (×2)", 0.21]], "structure_Å": "Ir1 0.00 0.00 1.53; C2 2.32 -0.95 3.63; H3 3.13 -0.37 3.16; H4 2.40 -1.98 3.25; H5 2.49 -0.97 4.72; N6 1.04 -0.40 3.29; C7 0.30 0.43 4.04; C8 0.61 0.86 5.43; H9 1.26 1.75 5.42; H10 1.13 0.07 5.98; H11 -0.31 1.12 5.98; N12 -0.73 0.84 3.29; C13 -1.69 1.86 3.63; H14 -1.42 2.82 3.16; H15 -2.68 1.57 3.25; H16 -1.76 2.01 4.72; Al(s) 1.01 1.43 -0.05; Al(s) -1.03 -1.45 -0.04; Ir(s) -1.71 1.19 -0.16; Ir(s) 1.69 -1.22 -0.16"}, "run_times": ["a search for a fragment's poses with the learned potential PET-MAD (80 atoms): 795 s on 16 vCPUs (Intel Xeon).", "relaxations with a learned potential, and not DFT (80 atoms): 31 s on one shared H100.", "rev-vdW-DF2 relaxation of a slab, 6 runs (64 to 80 atoms): 18 to 516 s each on 16 vCPUs (AMD EPYC, Intel Xeon).", "rev-vdW-DF2 single point on a slab, with a search for lower electronic states, 3 runs (64 to 80 atoms): 13 to 188 s each on 16 vCPUs (AMD EPYC).", "r²SCAN+rVV10 single point on a slab, with a search for lower electronic states, 2 runs (64 to 80 atoms): 79 to 196 s each on 16 vCPUs (AMD EPYC, Intel Xeon).", "optB88-vdW single point on a slab, with a search for lower electronic states, 2 runs (64 to 80 atoms): 30 to 165 s each on 16 vCPUs (AMD EPYC, Intel Xeon).", "RPBE single point on a slab, with a search for lower electronic states, 2 runs (64 to 80 atoms): 19 to 148 s each on 16 vCPUs (AMD EPYC, Intel Xeon).", "rev-vdW-DF2 force constants of an adsorbate by finite differences in the DFT code, 3 runs (80 atoms): 257 to 1,074 s each on 16 vCPUs (AMD EPYC, Intel Xeon)."]}